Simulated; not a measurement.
{"formula": "Ba3Ca13", "space_group": "Amm2", "property": "Bader charges", "method": {"name": "r²SCAN, with Bader's analysis of the density", "program": "our DFT code", "known_error": "In our tests on over 100 crystals, our DFT code's and VASP's mean charges of an element differed by 0.01 e in the median, and by about 0.3 e at most, in perchlorates, where our DFT code's match a calculation with all the electrons."}, "notes": ["Sites are numbered by element in the order of the structure's list, and are given only where an element's atoms differ by 0.05 e or more.", "A Bader charge is not an oxidation state: in a salt it's usually smaller, and in an alloy it also counts how the atoms share the space.", "Our own script averages the atoms' charges, and gives any maximum of the density on a bond between two like atoms of a non-metal or metalloid to those atoms."], "caution": "Some of these results are doubtful; see the notes after them.", "values": {"mean_charges_e": null}, "structure": {"cell": {"a": 10.757, "b": 11.811, "c": 11.837}, "sites": [["Ba", "2a", 0, 0, 0], ["Ba", "4c", 0.2575, 0, 0.2538], ["Ca", "2a", 0, 0, 0.5061], ["Ca", "2b", 0.5, 0, 0.5093], ["Ca", "2b", 0.5, 0, 0.9917], ["Ca", "4c", 0.2529, 0, 0.7468], ["Ca", "4d", 0, 0.244, 0.7501], ["Ca", "4e", 0.5, 0.241, 0.7513], ["Ca", "8f", 0.2566, 0.2457, 0.5017]], "relaxed_in": "r²SCAN", "starting_structure": "a calculated one from the Alexandria database"}, "ground_state": {"method": "r²SCAN", "program": "our DFT code", "energy_above_hull_meV_per_atom": 24, "magnetic_order": "ferromagnetic", "kind_of_order_is_decided_in_this_method": false}, "notes_on_the_results": {"notes": ["A run for this analysis departs from the ground state's: a moment differs by 0.58 μB. So one of the two isn't converged, or they are in different states. For that reason its figures, which follow, don't count as the crystal's values.", "Bader charges, in e, as each element's mean: Ba +0.51 and Ca −0.12.", "Where an element's atoms differ, their charges by site are: Ca1 +0.16, Ca2 −0.43, Ca3 +0.01, Ca4 +0.38, Ca5 −0.27, Ca6 −0.50 and Ca7 −0.12.", "The atoms' regions have mean volumes, in Å³, of: Ba 44.7 and Ca 47.5.", "The remaining notes are on the crystal's structure and ground state.", "The magnetic order is undecided, since no order with opposed spins was tried. DFT often gives a metal weak moments that the real one lacks, so this one's may not be real."]}, "run_times": {"this_property": ["Our DFT code, r²SCAN single point with Bader charges, 2 runs (16 atoms, 144 k-points, spin-polarised): 4.6 to 5.2 min each on 16 vCPUs (AMD EPYC)."]}}